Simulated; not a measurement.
{"formula": "SrPd2In3", "space_group": "Cmcm", "property": "plasma frequency and Fermi velocity", "method": {"name": "r²SCAN", "program": "The DFT code and BoltzTraP2 26.3.1", "known_error": "In our tests on 28 metals, its plasma frequencies missed the measured ones by 13% in the median and were mostly too high, most of all in the magnets Fe and FeSn, at 1.7 and 2.6 times the measured."}, "notes": ["BoltzTraP2 interpolated the bands from 2385 irreducible k-points. The sums over the Fermi surface are at 300 K, without spin–orbit coupling. The plasma frequency is Drude's, unscreened. All electrons are taken to have one mean free path λ, which isn't calculated. Correlations that make electrons heavier are left out."], "structure": {"cell": {"a": 10.512, "b": 8.931, "c": 5.867}, "sites": [["Sr", "4c", 0, 0.1416, 0.25], ["Pd", "8e", 0.2783, 0, 0], ["In", "4c", 0, 0.5254, 0.25], ["In", "8g", 0.1794, 0.7754, 0.25]], "relaxed_in": "r²SCAN", "starting_structure": "a guess, made by putting other elements into a known structure and scaling its cell"}, "values": {"plasma_frequency_eV": 4.37, "rms_fermi_velocity_1e5_m_per_s": 6.33, "resistivity_times_mean_free_path_1e-16_ohm_m2": 17.4, "lowest_plasma_frequency_eV": 3.52, "highest_plasma_frequency_eV": 4.81, "resistivity_times_mean_free_path_along_best_axis_1e-16_ohm_m2": 14.7, "resistivity_times_mean_free_path_along_worst_axis_1e-16_ohm_m2": 23.4}, "ground_state": {"method": "r²SCAN", "program": "dft", "energy_above_hull_meV_per_atom": 48, "magnetic_order": "none"}, "notes_on_the_results": {"notes": ["The plasma frequency is 4.81 eV along b, 4.66 along a and 3.52 along c, with a root mean square of 4.37. On their own k-mesh, these sums have 0.42 states per eV and atom at the Fermi level.", "The resistivity times λ is 14.7 × 10⁻¹⁶ Ω m² along b, 16.2 along a and 23.4 along c, with a harmonic mean of 17.4.", "The remaining notes are on the crystal's structure and ground state.", "Another structure of this formula, one from Alexandria in space group C2/m, lies 10 meV per atom below the crystal."]}, "run_times": {"this_property": ["r²SCAN single point with band energies, 10 runs (12 atoms, 180 k-points): from 8 s (bands at 58 k-points) to 60 s (bands at 1,192 k-points) on 16 vCPUs, summing to 5.4 min.", "BoltzTraP2, band interpolation and Boltzmann transport, 5 runs (12 atoms, 6 bands): from 4 s (58 irreducible k-points) to 33 s (2,385 irreducible k-points) on 4 vCPUs (AMD EPYC), summing to 53 s.", "Together these used 90 vCPU-minutes."]}}